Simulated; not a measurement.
{"formula": "Tl3Ho2ScS6", "space_group": "C2/m", "property": "refractive index and optical absorption", "method": {"name": "r²SCAN+rVV10 by independent particles, moved to HSE06's gap, without excitons, local fields, phonons or spin–orbit coupling", "program": "our DFT code", "known_error": "We have no test with 4f electrons held in the core, and in our tests on 54 other crystals with direct gaps over 1.2 eV, it missed the refractive index measured below the gap by 3% on average."}, "notes": ["If p, d or f levels of Tl form a band edge, spin–orbit coupling mixes them, which can brighten a weak or forbidden transition, though not one that parity forbids, and can shrink the spread between polarisations. The 4f electrons of Ho are held in the core, so every transition from or to them is missing, and the real crystal can absorb light below these onsets.", "The onsets share the error of HSE06's gap. In our tests on six semiconductors with 4f electrons in the core, HSE06's gap was narrower than the measured one, mostly an edge of absorption, by 0.35 eV on average and by up to 0.6.", "Coordinates of k are in the reciprocal axes of the conventional cell.", "The remaining notes are on the crystal's structure and ground state.", "Ho is calculated as trivalent, with its 4f electrons held in the core, so their moment and levels are left out. Its PAW file is pslibrary's, regenerated with an added f projector that was set by agreement with VASP.", "The gap in r²SCAN+rVV10 is typically 20 to 30% too narrow, by our tests.", "With spin–orbit coupling a gap in r²SCAN+rVV10 is usually too narrow, so it needn't be nearer the real one than the gap without.", "The ground state's values with spin–orbit coupling are our DFT code's without it, plus the changes that VASP finds in r²SCAN, since our DFT code can't add it with our PAW files that hold 4f electrons in the core."], "caution": "Some of these results are doubtful; see the notes after them.", "structure": {"cell": {"a": 6.758, "b": 11.698, "c": 7.782, "beta": 106.82}, "sites": [["Tl", "2a", 0, 0, 0], ["Tl", "4g", 0, 0.331, 0], ["Ho", "4h", 0, 0.1666, 0.5], ["Sc", "2d", 0, 0.5, 0.5], ["S", "4i", 0.244, 0, 0.6981], ["S", "8j", 0.226, 0.3393, 0.6949]], "relaxed_in": "r²SCAN+rVV10", "starting_structure": "a calculated one from the Alexandria database"}, "values": {"refractive_index_at_long_wavelengths": 2.65, "electronic_permittivity": 7.05, "refractive_index_at_589_nm": 2.86, "refractive_index_at_589_nm_by_polarisation": {"along a": 2.82, "along b": 2.82, "perpendicular to the ab plane": 2.96}, "birefringence_at_long_wavelengths": 0.105, "birefringence_at_589_nm": 0.141, "abbe_number": null, "onset_of_direct_absorption_at_1_per_μm_eV": 2.96, "onset_above_band_gap_eV": 1.22, "onset_of_direct_absorption_at_10_per_μm_eV": 3.36, "direct_absorption_at_589_nm_per_μm": 0, "efficiency_of_an_ideal_solar_cell_0.5_μm_thick_by_direct_absorption_percent": 3.8}, "ground_state": {"method": "r²SCAN+rVV10", "program": "our DFT code", "energy_above_hull_meV_per_atom": 6, "magnetic_order_without_4f_moments": "none"}, "notes_on_the_results": {"notes": ["Every transition is moved up by 0.44 eV, which makes the least direct gap 2.38 eV, as in HSE06. The band gap in HSE06 is 1.74 eV, and without phonons nothing is absorbed between the two.", "The transition across r²SCAN+rVV10's least direct gap, at the zone-boundary point k = (0, 0, 0.5), is weak: its Kane energy 2|p|²/m is 0.07 eV, as a mean over polarisations. The first transition at that point whose mean Kane energy is 1 eV or more lies 1.14 eV higher.", "Direct absorption that is under 1 per μm, but can still matter in a thick piece, begins at the least direct gap of 2.38 eV.", "Some polarisation reaches 1 per μm at 2.81 eV, and at 3.06 eV all of them do, a spread of 0.25 eV. The first polarisation lies perpendicular to the ab plane and the last along b, 90° apart.", "Up to 9 eV, the mean ε₂, smoothed by 0.1 eV, has a peak of 14 at 5.1 eV.", "The mean index rises by 0.1935 from 656 to 486 nm, for an Abbe number of 9.6, which doesn't count, since the crystal absorbs at or near those wavelengths.", "Sunlight (AM1.5G) offers 21.4 mA/cm² above the band gap of 1.74 eV, of which a film 500 nm thick on a mirror, with no reflection at its front, absorbs 3.0 by direct transitions. With only the radiative loss of a perfect absorber with that gap, a film's efficiency would be 3.8%. With so indirect a gap a real film also absorbs with a phonon's help, as silicon does, and could be far more efficient.", "Spin–orbit coupling, which is left out, narrows the least direct gap by an estimated 0.19 eV, and may move the onsets by as much.", "The remaining notes are on the crystal's structure and ground state.", "The ground state's band edges weren't searched for again with spin–orbit coupling, so its gap with that may be too wide."]}, "run_times": {"this_property": ["Our DFT code, HSE06 single point with band energies (12 atoms, 48 k-points, bands at 3 k-points): 3.4 min on 16 vCPUs (Intel Xeon).", "Our DFT code, r²SCAN+rVV10 single point with independent-particle optics (12 atoms, 63 k-points, 124 bands, k·p interpolation between the k-points): 2.3 min on 4 vCPUs (Intel Xeon).", "Our DFT code, r²SCAN+rVV10 single point with independent-particle optics (12 atoms, 63 k-points, 1 k-point for the optics, 37 empty bands): 53 s on 4 vCPUs (Intel Xeon).", "Together these used 66 vCPU-minutes."]}}